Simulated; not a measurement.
{"formula": "CeRhGe3", "space_group": "I4mm", "property": "magnetic ground state among collinear orders", "method": {"name": "r²SCAN", "program": "dft", "known_error": "On compounds of Ce, Yb and the actinides in our tests, it told rightly whether a magnet has a net moment or is an antiferromagnet in 29 of 41, and gave moments to 30 of 43 that have no magnetic order."}, "notes": ["The moments are spins alone, and a site's is that within a sphere whose radius is about 0.4 of its atom's shortest bond.", "r²SCAN leaves the 4f electron of trivalent Ce at the Fermi level, which can make an insulator a metal. A partly filled 4f shell has several states in r²SCAN, and a calculation can end in one that is up to 0.1 eV per atom above the lowest.", "r²SCAN can give a metal moments that are too large, or that the real one lacks, and can choose the wrong order.", "The moment on Ce is the spin alone, without the orbital moment, which opposes the spin and is usually larger."], "caution": "Some of these results are doubtful; see the notes after them.", "structure": {"cell": {"a": 4.404, "c": 10.053}, "sites": [["Ce", "2a", 0, 0, 0], ["Rh", "2a", 0, 0, 0.3389], ["Ge", "2a", 0, 0, 0.5771], ["Ge", "4b", 0, 0.5, 0.2358]], "relaxed_in": "r²SCAN", "starting_structure": "a calculated one from the Materials Project"}, "values": {"magnetic_order": "antiferromagnetic", "kind_of_order_is_decided_in_this_method": false, "net_moment_μB_per_formula_unit": 0.0, "site_moments_μB": {"Ce": [0.96, -0.96]}, "list_of_orders": [{"order": "the ground state's order (spins opposed in half of the Ce–Ce pairs at 4.40 Å and half at 5.91 Å)", "energy_meV_per_magnetic_atom": -4.6}, {"order": "parallel spins", "energy_meV_per_magnetic_atom": 0}, {"order": "spins opposed in all of the Ce–Ce pairs at 4.40 Å and half at 5.91 Å", "energy_meV_per_magnetic_atom": 0.8}, {"order": "spins opposed in none of the Ce–Ce pairs at 4.40 Å and all at 5.91 Å", "energy_meV_per_magnetic_atom": 2.7}]}, "measured": ["The measured magnetic order is antiferromagnetic, with k = (0, 0, 3/4), at 1.5 K, by neutron diffraction, on a powder (Hillier et al., Physical Review B, 2012).", "The measured ordered moment of its Ce atoms is 0.45 μB, the amplitude of a spin-density wave, at 1.5 K, by neutron diffraction, on a powder (Hillier et al., Physical Review B, 2012). In Ce the orbital moment opposes the spin and is often the larger, so the measured moment can't be compared with a calculated spin, and any nearness of the two is chance.", "A real order can be non-collinear, or repeat over a longer distance than any of the few arrangements that are calculated.", "An ordered moment that is measured by neutrons includes the orbital part, and in an antiferromagnet is lowered by zero-point fluctuations of the spins, while a calculated one is the spin within a sphere."], "ground_state": {"method": "r²SCAN", "program": "dft", "energy_above_hull_meV_per_atom": 0}, "notes_on_the_results": {"notes": ["By their coarse meshes of k-points, the list's energies can be several meV off.", "The magnetic order is undecided, since the lowest states are too close to rank with confidence. One of them has a net moment of 1.0 μB per formula unit, and the values are for another. Spins are opposed in half of the Ce–Ce pairs at 4.40 Å and in half at 5.91 Å. The spins form alternating (101) layers, 4.0 Å apart.", "This is the lowest state found from five collinear starts. The list's distances and energies, per Ce, are from rougher runs with fewer k-points, on the structure relaxed from parallel spins. With the full k-points, and relaxed only where that promised a gain, this state lies 2.9 meV per Ce below parallel spins. Relaxing this order promised next to no gain, so its structure is the one to which the parallel start relaxed. The list leaves out the state without moments, which lies at +266."]}}